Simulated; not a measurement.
{"formula": "HoPdBi", "space_group": "F-43m", "property": "point defect", "of": {"defect": "Sb on Bi's site"}, "method": {"name": "HSE06 supercell at one k-point, with the atoms held where r²SCAN left them after a search in PBEsol, and corrected for its size", "program": "VASP 6.6.1, with our DFT code for the band gap and the permittivities, and pydefect 0.10.1 for the correction", "known_error": "This sort of defect wasn't checked systematically, but donors' levels deeper than 0.1 eV were 0.3 eV from measured ones on average, and anion vacancies' 0.5 eV; those tests had no host whose gap r²SCAN closes."}, "notes": ["An electron that might trap itself beside it wasn't sought. Only the nearest neighbours are listed, so longer bonds may be left out.", "The remaining notes are on the crystal's structure and ground state.", "Ho is calculated as trivalent, with its 4f electrons held in the core, so their moment and levels are left out. Its PAW file is pslibrary's, regenerated with an added f projector that was set by agreement with VASP.", "The ground state's values with spin–orbit coupling are our DFT code's without it, plus the changes that VASP finds in r²SCAN, since our DFT code can't add it with our PAW files that hold 4f electrons in the core."], "caution": "Some of these results are doubtful; see the notes after them.", "values": {"host_band_gap_eV": 0.14, "stable_charges": [0], "transition_levels": []}, "structure": {"cell": {"a": 6.65}, "sites": [["Ho", "4a", 0, 0, 0], ["Pd", "4c", 0.25, 0.25, 0.25], ["Bi", "4b", 0.5, 0.5, 0.5]], "relaxed_in": "r²SCAN", "starting_structure": "a calculated one from the Materials Project"}, "ground_state": {"method": "r²SCAN", "program": "our DFT code", "energy_above_hull_meV_per_atom": 0, "magnetic_order_without_4f_moments": "none"}, "notes_on_the_results": {"notes": ["Charges from +2 to −2 were calculated, in a supercell of 48 atoms whose images lie 11.5 Å apart. There, at one mean-value k-point, away from Γ, VASP relaxed 15 defect structures with PBEsol, and then, with r²SCAN, the best at each charge that the defect held. A relaxation stops, often at its first step in the second functional, once it is predicted to gain under 4 meV more in the first or 8 meV in the second, and that gain is counted. One that runs out of steps may have up to 50 meV left. The size correction (after Kumagai and Oba) uses a static permittivity of 20, from our DFT code's perturbation theory with r²SCAN. That functional gives this crystal next to no gap, so the permittivity is a rough one, from a coarse k-mesh that avoids the points of high symmetry.", "VASP then ran HSE06 on one of the defect's structures and on the perfect cell, with the atoms held. Those are the states that were stable in r²SCAN or might become so, and the hybrid hasn't tested any other charge. The valence-band top is the perfect cell's highest level, moved by r²SCAN's step from its k-point to the true top, and the gap of 0.1 eV is HSE06's by our DFT code. Spin–orbit coupling is left out, and may narrow that gap by up to about 1 eV. The 4f electrons of Ho are held in the core, so any band edge, level or trapping that they would bring is left out.", "The defect is neutral at every Fermi level, with no level found in the gap. No positive state was found to be stable in the gap. No negative state was found to be stable in the gap.", "Counting from the valence-band top, the study from r²SCAN's energies, in the same gap, has no level in the gap.", "At a charge of 0, it has 4 Pd at 2.82 Å and 6 Ho at 3.31 Å, where Bi had 4 Pd at 2.88 Å and 6 Ho at 3.33 Å.", "In r²SCAN the crystal's bands meet or nearly do, so its step to the valence-band top is rough.", "The remaining notes are on the crystal's structure and ground state.", "The ground state's bands, in r²SCAN, touch or overlap only slightly, and that functional can close a real gap."]}, "run_times": {"this_property": ["Our DFT code, r²SCAN single point, 2 runs (3 atoms): 5 s (5×5×5 k-mesh) and 10 s (14×14×14 k-mesh) on 4 vCPUs (AMD EPYC).", "Our DFT code, HSE06 single point (3 atoms, 6×6×6 k-mesh): 10 s on 16 vCPUs (AMD EPYC).", "Our DFT code, HSE06 single point with band energies, 3 runs (3 atoms, 6×6×6 k-mesh, bands at 2 k-points): 25 to 27 s each on 16 vCPUs (AMD EPYC), summing to 77 s.", "Our DFT code, r²SCAN single point with band energies (3 atoms, 6×6×6 k-mesh, bands at 4 k-points): 7 s on 4 vCPUs (AMD EPYC).", "Our DFT code, r²SCAN DFPT permittivity and Born charges with their ground state (3 atoms, 5×5×5 k-mesh): 34 s on 4 vCPUs (AMD EPYC).", "Our DFT code, r²SCAN DFPT Γ-point phonons with their ground state (3 atoms, 5×5×5 k-mesh): 57 s on 4 vCPUs (AMD EPYC).", "pydefect, finite-size charge corrections, 12 runs: 2 s each on 4 vCPUs (AMD EPYC), summing to 24 s.", "Its runs, timed or not, include those on the perfect crystal, and the semilocal search for the defect's structures."]}}